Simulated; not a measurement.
{"formula": "MoPd2Pt3", "space_group": "Cmmm", "property": "optical response and colour of a metal", "method": {"name": "r²SCAN", "program": "dft", "known_error": "In our tests on 21 metals, its reflectance near 633 nm missed the measured one by 4 percentage points in the median, but by 19 to 28 in copper, TiN and AuAl₂, and in an earlier test by 38 in VN."}, "notes": ["The spectrum is that of independent particles, without local fields or spin–orbit coupling. The free electrons' damping isn't calculated, but taken as 0.1 eV. The transitions between bands are smeared by 0.1 eV, and their lifetimes, which would smooth peaks and dips, are left out.", "A reflectance is a flat surface's at normal incidence, and the colour is that of its mirror reflection in daylight. They and ε are means over polarisations. The film is free-standing and has that mean ε, and the sunlight is AM1.5G. The sphere is far smaller than the wavelength, and a value for a range is a mean over photon energy.", "The lowest plasmon is taken as the first energy at which ε₁ rises through zero with an ε₂ under 2, or under 5 if that zero is sharp."], "values": {"unscreened_plasma_energy_of_free_electrons_eV": 4.34, "least_unscreened_plasma_energy_over_polarisations_eV": 3.53, "polarisation_of_plasmon_and_onset": "along a", "lowest_plasmon_eV": null, "interband_onset_eV": null, "reflectance_percent": {"450 nm": 68, "550 nm": 70, "633 nm": 71, "650 nm": 71}, "permittivity_at_633_nm": {"ε1": -13, "ε2": 47}, "interband_ε2": {"0.5 eV": 114, "0.75 eV": 83, "1 eV": 60, "1.25 eV": 51, "1.5 eV": 55, "2 eV": 45, "3 eV": 22, "5 eV": 5.5}, "plasmonic_quality_−ε1/ε2_at_633_nm": 0.28, "colour_CIELAB": {"L*": 87, "a*": 1, "b*": 1, "C*": 1}, "sunlight_absorbed_by_an_opaque_piece_percent": 30, "daylight_through_a_10_nm_film_percent": 10, "width_of_hyperbolic_range_eV": 0.0, "absorption_of_a_small_sphere_in_water_um2_per_um3": {"400 to 700 nm": 7.9, "700 to 1350 nm": 2.5}, "mean_interband_ε2_from_800_to_2500_nm": 69}, "structure": {"cell": {"a": 3.918, "b": 11.696, "c": 3.945}, "sites": [["Mo", "2a", 0, 0, 0], ["Pd", "4i", 0, 0.339, 0], ["Pt", "2c", 0.5, 0, 0.5], ["Pt", "4j", 0, 0.1636, 0.5]], "relaxed_in": "r²SCAN", "starting_structure": "a calculated one from the Alexandria database"}, "ground_state": {"method": "r²SCAN", "program": "dft", "energy_above_hull_meV_per_atom": 33, "magnetic_order": "none"}, "notes_on_the_results": {"notes": ["The free electrons' plasma energy is 4.34 eV (4.7 along a, 3.5 along b and 4.7 along c). The plasmon is given for light polarised along a, where the crystal conducts best. That polarisation's ε₁ first rises through zero at 1.42 eV, but with an ε₂ of 49 that is too damped to count as a plasmon. That polarisation has no plasmon up to 24 eV.", "For light polarised along a, the ε₂ of the transitions between bands is already over 1 at 0.3 eV, the lowest energy that is looked at, so no onset is given.", "The absorption of a small sphere of it in water has no strong, clear peak between 0.5 and 5 eV, but rises to 88 μm² per μm³ by 5 eV. The sphere's plasmon needs ε₁ near −3.5 and a small ε₂.", "From 0.49 eV to 1.42 eV, ε₁ is negative for one polarisation and positive for another, and that is the widest of several such stretches. But to count as hyperbolic it has to be larger in size than ε₂ in both, and no such range is 0.05 eV wide. Within that stretch it comes nearest at 0.98 eV, where ε is −17 + 71i along a, 21 + 53i along b and −25 + 67i along c."]}, "run_times": {"this_property": ["r²SCAN single point with independent-particle optics (6 atoms, 648 k-points, 324-point k-mesh for the optics, 113 bands, k·p interpolation between the k-points): 91 s on 4 vCPUs (AMD EPYC)."]}}